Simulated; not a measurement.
{"material": "an amorphous solid of 20.3% PbO, 5.2% Bi₂O₃, 4.9% Al₂O₃, 69.6% SiO₂ by moles", "nominal_atomic_percent": {"Al": 3.27, "Bi": 3.44, "O": 63.29, "Pb": 6.77, "Si": 23.22}, "how_its_cells_were_made": "The learned potential PET-MAD-S 1.6 cooled 6 melts of about 99 atoms (starting temperature 4000 to 4200 K) at 88 to 93 K/ps, with its pressure corrected to DFT's, to 45% of their starting temperature, and then to 300 K in a few ps. VASP, in r²SCAN+rVV10 without spin, then relaxed each glass's atoms and volume at 0 K. Springs kept the hot anions from pairing. So fast a quench leaves more disorder than a real glass has, and the composition may really crystallise or unmix.", "cell": "Number 6 of 6. One cell's values scatter about the glass's.", "atoms_in_the_cell": {"Al": 3, "Bi": 3, "O": 62, "Pb": 7, "Si": 23}, "structure": {"method": "A learned potential's quench, last relaxed in r²SCAN+rVV10 by our DFT code.", "cubic_cell_side_angstrom": 11.419, "positions_angstrom": {"Al": [[8.78, 6.52, 4.08], [4.44, 7.88, 1.82], [3.51, 9.81, 3.92]], "Bi": [[9.14, 0.68, 5.73], [7.88, 8.46, 6.38], [0.82, 11.32, 10.67]], "O": [[10.27, 10.81, 4.5], [2.72, 8.17, 9.9], [9.23, 5.91, 8.19], [9.97, 6.5, 2.8], [10.12, 9.18, 0.27], [3.63, 8.13, 3.37], [9.13, 9.98, 7.4], [0.19, 1.87, 10.92], [0.41, 11.23, 1.32], [7.06, 7.36, 4.45], [7.33, 10.24, 5.32], [5.81, 9.73, 10.06], [5.75, 8.73, 7.76], [9.85, 0.96, 7.98], [0.96, 4.16, 9.32], [7.55, 7.65, 9.29], [8.94, 5.74, 5.61], [1.14, 2.61, 6.09], [0.12, 8.17, 9.76], [1.17, 6.45, 3.2], [0.87, 4.21, 1.74], [2.47, 10.7, 2.93], [9.07, 10.79, 10.03], [3.32, 1.22, 5.37], [5.96, 0.94, 5.35], [10.3, 2.19, 4.8], [3.45, 6.98, 0.74], [5.0, 5.51, 4.07], [1.31, 0.01, 6.55], [9.56, 6.73, 10.69], [5.1, 7.16, 9.99], [4.86, 2.93, 6.63], [7.29, 0.28, 8.27], [0.38, 9.03, 5.64], [7.26, 0.36, 3.15], [1.84, 1.79, 2.22], [2.93, 9.51, 5.58], [3.04, 4.46, 7.69], [7.62, 5.04, 10.12], [7.9, 3.79, 7.23], [4.79, 3.05, 9.26], [9.44, 8.23, 4.79], [4.83, 2.88, 3.97], [8.89, 0.03, 1.13], [2.7, 4.52, 3.77], [0.2, 4.37, 4.38], [2.84, 1.8, 7.87], [0.22, 7.25, 0.87], [7.69, 2.37, 1.38], [4.42, 4.13, 1.73], [5.1, 10.38, 3.85], [2.99, 5.56, 10.06], [7.58, 5.32, 3.18], [10.51, 4.02, 6.79], [4.89, 9.38, 1.1], [1.62, 9.25, 7.88], [2.66, 0.2, 0.27], [6.3, 0.18, 0.62], [11.34, 8.76, 3.08], [7.54, 9.34, 0.42], [5.87, 6.94, 2.07], [1.53, 6.58, 8.13]], "Pb": [[6.83, 4.45, 1.04], [10.5, 3.08, 9.39], [7.07, 2.94, 9.12], [5.27, 10.97, 7.95], [10.93, 2.06, 1.92], [2.9, 6.86, 5.0], [2.59, 3.23, 0.42]], "Si": [[8.89, 10.19, 0.11], [6.06, 10.02, 0.27], [3.59, 6.97, 10.59], [4.25, 4.23, 3.31], [6.33, 6.32, 3.46], [4.75, 2.01, 5.31], [8.82, 11.18, 8.47], [11.33, 7.26, 2.47], [6.39, 11.11, 4.35], [1.56, 9.83, 6.37], [1.97, 0.23, 1.78], [10.66, 9.26, 4.48], [6.04, 8.26, 9.28], [1.19, 4.8, 3.17], [8.45, 6.29, 9.58], [11.22, 3.3, 5.51], [7.49, 0.82, 1.58], [10.7, 7.79, 11.1], [3.9, 3.09, 7.95], [2.12, 1.4, 6.46], [9.05, 4.85, 6.92], [2.06, 5.15, 8.78], [1.47, 8.02, 8.9]]}}, "density": {"method": "The volume that VASP's r²SCAN+rVV10 gave after the learned potential's quench.", "known_error": "It was 4% from the measured density (root mean square) in 45 oxide glasses and dense films.", "g_per_cm3": 4.23}, "thermal_conductivity": {"method": "Calculated by the harmonic theory of Allen and Feldman, in r²SCAN+rVV10 without spin, by our plane-wave PAW DFT code. That relaxed the cell's atoms again at its volume, to 0.003 eV/Å, and found its force constants by perturbation theory, at 500 eV and Γ. They were interpolated to 4×4×4 wavevectors, with the long-ranged forces of the Born charges. A mode's diffusivity sums its couplings to the others by the heat flux, and we gave that sum's delta function a Gaussian's standard deviation of 1.3 meV, which is four spacings of the lower half of the modes. The modes have Bose–Einstein statistics, and the structure is frozen at every temperature. Anharmonicity, the long free paths of sound waves, any electrons' heat and a film's interfaces are left out.", "known_error": "It usually reads low, and it failed its check on films. For about 55 bulk oxide glasses at room temperature, it gave a median 0.8 of the measured value, and 0.65 to 1.1 for eight in ten. About a quarter of those were measured as diffusivities, which we multiplied by our own heat capacities. For 19 oxide and nitride films the median was 0.8 too, but that range was 0.5 to 1.6, and it predicted the changes between one laboratory's films no better than assuming none. In–Zn and In–Ga–Zn oxides read 0.45 to 0.75, and no oxide of Hf or Zr could be checked. Other temperatures are nearly unchecked, and the cold values can be much lower still, as Si₃N₄'s was at 100 K.", "cautions": ["Some of these results are doubtful; see the notes after them."], "at_300_k_w_per_m_k": 0.67, "along_x_y_and_z_at_300_k_w_per_m_k": [0.667, 0.647, 0.696], "by_temperature_w_per_m_k": {"100 K": 0.358, "150 K": 0.479, "200 K": 0.564, "250 K": 0.624, "300 K": 0.67, "400 K": 0.733, "500 K": 0.772, "600 K": 0.797}, "notes_on_the_results": {"cautions": ["In this cell, some interpolated modes away from Γ are imaginary, and are left out."]}}, "dielectric_response": {"method": "Perturbation theory in r²SCAN+rVV10 by our DFT code, on a shifted 2×2×2 mesh, with the ions' part from the harmonic modes at Γ. One soft mode can dominate that part in a cell.", "known_error": "These weren't themselves checked against measurements. In 356 oxide cells both constants were a median 2% above those of a method in VASP, whose static constant erred by about 25% against measured oxides. That one was 1.6 to 1.8 times too high for five of nine films with much La or Zr, and only 0.4 to 0.6 of the four highest measured constants, those of Nb₂O₅, SrTa₂O₆, LaLuO₃ and a bismuth borate.", "electronic_dielectric_constant": 2.86, "static_dielectric_constant": 9.17, "mean_born_charges_e": {"Al": 2.88, "Bi": 3.43, "O": -1.82, "Pb": 2.73, "Si": 3.26}}, "run_times": ["r²SCAN+rVV10 relaxation, perturbation theory with a field and Allen–Feldman sums in our DFT code (98 atoms): 559 s on 16 vCPUs (AMD EPYC)."]}